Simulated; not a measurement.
{"formula": "Ba2YCu3O7", "space_group": "Pmmm", "property": "the phonon spectrum, its stability, and the vibrational entropy and zero-point energy", "method": {"name": "harmonic phonons, starting from the crystal as relaxed in r²SCAN+U (U = 3 eV on Cu)", "program": "dft", "settings": {"functional": "r2SCAN+U"}, "run_in": "r²SCAN+U", "by_quantity": ["highest phonon at Γ without LO–TO splitting: r²SCAN+U, harmonic"], "in_general": "Force constants come from frozen waves, after relaxing the crystal again if the functional is another, and the LO–TO splitting from Born charges. Anharmonicity is left out, so a structure that heat keeps stable can have imaginary modes. Soft modes depend strongly on the cell, and therefore on the functional. Nine in ten simple crystals' entropies lie within 6% of measured ones (76 tests; CRC Handbook; Robie and Hemingway, 1995). The DFT code gives the forces and Born charges. Our own scripts find the force constants and frequencies at the calculated wavevectors. phonopy interpolates between them, and the scripts sum over its modes."}, "notes": ["Dispersion: every mode's frequency in cm⁻¹ along three lines from Γ, in the reciprocal axes of the conventional cell, up to the wave that doubles the primitive cell. A point with * is interpolated. On a superlattice under 10 Å across, a low mode with * can be off by half or more, as one was in HfVGe."], "caution": "Some of these results are doubtful; see the notes after them.", "values": {"has_no_imaginary_phonon_by_r²SCAN+U": false, "lowest_optical_phonon_at_Γ_(negative_if_imaginary)_by_r²SCAN+U_in_cm⁻¹": 60, "highest_phonon_at_Γ_without_the_LO_shift_by_r²SCAN+U_in_cm⁻¹": 585, "lowest_phonon_among_the_waves_that_double_the_cell_(negative_if_imaginary)_by_r²SCAN+U_in_cm⁻¹": -101, "most_imaginary_phonon_(negative_or_0_if_there_is_none)_by_r²SCAN+U_in_cm⁻¹": -101, "top_of_the_phonon_spectrum_by_r²SCAN+U_in_cm⁻¹": 586, "mean_phonon_frequency_by_r²SCAN+U_in_cm⁻¹": null, "ratio_of_the_lowest_phonon_gap's_upper_edge_to_its_lower_(1_if_there_is_no_gap)_by_r²SCAN+U": null, "zero-point_energy_by_r²SCAN+U_in_meV_per_atom": null, "vibrational_entropy_at_298_K_by_r²SCAN+U_in_J/(K·mol_of_atoms)": null, "harmonic_heat_capacity_at_298_K_by_r²SCAN+U_in_J/(K·mol_of_atoms)": null}, "structure": {"cell": {"a": 3.834, "b": 3.877, "c": 11.663}, "sites": [["Ba", "2q", 0, 0, 0.3157], ["Y", "1a", 0, 0, 0], ["Cu", "1h", 0.5, 0.5, 0.5], ["Cu", "2t", 0.5, 0.5, 0.144], ["O", "1d", 0.5, 0, 0.5], ["O", "2r", 0, 0.5, 0.1219], ["O", "2s", 0.5, 0, 0.1219], ["O", "2t", 0.5, 0.5, 0.3421]], "relaxed_in": "r²SCAN+U (U = 3 eV on Cu)", "starting_structure": "a measured one from the Crystallography Open Database"}, "notes_on_the_results": {"notes": ["Harmonic phonons with r²SCAN+U, by frozen waves at 8 distinct wavevectors, interpolated by phonopy from a superlattice that is at least 7 Å across. The k-mesh here reaches 45 Å, and not a metal's usual 48 or more, to fit in a usual run's memory and time. The electrons are smeared by 0.15 eV, which weakens any anomaly that comes from the Fermi surface. The imaginary modes weren't calculated again with more k-points, although too few can make one where the bands are steep.", "Stability: there are imaginary modes at 4 of the 8 wavevectors that were calculated. The lowest mode is 101i cm⁻¹ at q = (1/2, 1/2, 0). It has 96% of its kinetic energy on O. O moves furthest. So the crystal would distort at 0 K, unless zero-point motion prevents it. Heat can make such a structure stable, which harmonic phonons can't show. Here q is in the reciprocal axes of the conventional cell.", "At Γ the optical modes are at 60, 76, 76, 78, 98, 108, 110, 136, 138, 143, 143, 143, 150, 178, 182, 183, 193, 202, 207, 275, 293, 306, 333, 337, 347, 355, 357, 373, 410, 456, 496, 542, 551, 576, 576 and 585 cm⁻¹. The whole spectrum's top is 586 cm⁻¹.", "On the zone's boundary, where a wave doubles the cell, the lowest mode at each point is 101i cm⁻¹ at q = (1/2, 1/2, 0), 98i cm⁻¹ at q = (1/2, 1/2, 1/2), 88i cm⁻¹ at q = (0, 1/2, 0), 88i cm⁻¹ at q = (0, 1/2, 1/2), 32 cm⁻¹ at q = (0, 0, 1/2), 79 cm⁻¹ at q = (1/2, 0, 1/2) and 85 cm⁻¹ at q = (1/2, 0, 0).", "The following don't count as values, since they need every mode to be real. With every imaginary mode, which is 0.9% of all, taken as a real one of the same size, the sums over the zone give a mean frequency of 267 cm⁻¹, a zero-point energy of 49.7 meV per atom, and at 298 K an entropy of 25.2 and a heat capacity of 21.2 J/(K·mol of atoms).", "Along (ζ, 0, 0), ζ = 0: 0 (×3), 60, 76, 76, 78, 98, 108, 110, 136, 138, 143, 143, 143, 150, 178, 182, 183, 193, 202, 207, 275, 293, 306, 333, 337, 347, 355, 357, 373, 410, 456, 496, 542, 551, 576, 576, 585; ζ = 1/4*: 53, 70, 79, 84, 87, 108, 109, 122, 123, 129, 141, 145, 154, 156, 161, 166, 182, 193, 202, 214, 223, 265, 298, 307, 309, 326, 342, 354, 362, 372, 384, 409, 456, 486, 530, 531, 543, 547, 574; ζ = 1/2: 85, 92, 92, 93, 97, 103, 119, 132, 133, 138, 139, 149, 152, 160, 187, 190, 193, 215, 216, 271, 272, 276, 317, 317, 321, 335, 342, 350, 369, 379, 388, 452, 455, 467, 471, 504, 519, 534, 569.", "Along (0, ζ, 0), ζ = 0: as above; ζ = 1/4*: 55, 66, 67, 77, 90, 108, 110, 112 (×2), 129, 133, 155, 156, 159, 162, 169, 186, 204, 208, 212, 217, 225, 283, 285, 329, 338, 349, 362, 368, 377, 387, 408, 454, 496, 497, 517, 567, 570, 578; ζ = 1/2: 88i, 80, 85, 86, 102, 103, 111, 123, 128, 137, 142, 158, 167, 182, 186, 195, 208, 237, 244, 253, 262, 264, 266, 295, 328, 332, 352, 354, 362, 408, 418, 435, 437, 441, 463, 512, 558, 564, 571.", "Along (0, 0, ζ), ζ = 0: as above; ζ = 1/4*: 18, 21, 35, 52, 60, 82, 88, 91, 98, 121, 135, 136, 138, 143, 150, 153, 178, 182, 183, 194, 203, 207, 275, 293, 301, 333, 337, 347, 355, 357, 373, 414, 456, 495, 542, 551, 576, 577, 585; ζ = 1/2: 32, 39, 40, 43, 62, 71, 85, 93, 98, 127, 132, 134, 138, 143, 150, 158, 177, 182, 182, 194, 204, 207, 275, 293, 297, 333, 337, 347, 355, 357, 373, 418, 456, 494, 542, 551, 576, 577, 585."], "on_the_method": {"caveats": ["The imaginary modes weren't calculated again with more k-points, although too few can make one where the bands are steep.", "Stability: there are imaginary modes at 4 of the 8 wavevectors that were calculated.", "The following don't count as values, since they need every mode to be real. With every imaginary mode, which is 0.9% of all, taken as a real one of the same size, the sums over the zone give a mean frequency of 267 cm⁻¹, a zero-point energy of 49.7 meV per atom, and at 298 K an entropy of 25.2 and a heat capacity of 21.2 J/(K·mol of atoms)."]}}, "run_times": {"this_calculation": ["r²SCAN+U single point, 65 runs (spin-polarised): from 83 s (26 atoms, 192 k-points) to 20 min (52 atoms, 96 k-points) on 16 vCPUs, summing to 7.0 h.", "phonopy, phonon spectrum and thermal properties from given force constants (13 atoms): 3 s on 4 vCPUs (AMD EPYC).", "phonopy, phonon dispersion from given force constants (13 atoms): 2 s on 4 vCPUs (AMD EPYC).", "Together these used 113 vCPU-hours."]}}